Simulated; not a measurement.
{"formula": "LaTiGe", "space_group": "I4/mmm", "property": "orbital make-up of the electronic states", "method": {"name": "r²SCAN, with Löwdin's projections of the states", "program": "our DFT code", "known_error": "In our tests on 61 crystals, our DFT code and VASP agreed within 0.05 eV on a centre and 1 point on a share nine times in ten, but another choice of orbitals often changes a share by 10 to 60% of itself, and typically moves a centre by 0.1 eV, or by 0.3 for an early metal's d and 0.7 for a metal's p."}, "notes": ["Our DFT code projects the states on free atoms' orbitals, made orthogonal by Löwdin's method, and our own script averages over energy, so counts and shares are approximate.", "A shell's centre is the mean energy of the middle 80% of its filled states, over all its element's atoms, and its marks are the means around their 10% and 90% points. Its count includes its share of the bonds, so a formally empty shell has one too.", "Energies are from the Fermi level, and states are counted down to −12 eV, or −17 for La 5d, Ti 3d, Ge 4s and Ge 4p. A shell may have gaps between its marks, so its centre is a mean and needn't be a level. Weight in a distant band can pull a mark far out, and the centre too.", "Densities of states are of both spins, and are converged to about 5%, except beside narrow peaks and in dips. Those at the Fermi level are averaged over about 0.1 eV, so beside a steep edge they take in its tail.", "The rest of the states lies in shells that aren't named, such as most elements' outer s, or in no orbital, as between the atoms. Most metals' empty p shells aren't projected on, so their neighbours' counts and shares take in part of that weight.", "The d shell of La is wide enough to take in part of the neighbours' states, so its weight in the filled states and at the Fermi level can be too high.", "The f shell of La is empty in the free atom, so its count is mixed in from other states, and its weight in the filled states and at the Fermi level depends much on the projection.", "The remaining notes are on the crystal's structure and ground state.", "r²SCAN can give a metal moments that are too large, or that the real one lacks, and can choose the wrong order."], "structure": {"cell": {"a": 4.19, "c": 16.373}, "sites": [["La", "4e", 0, 0, 0.1733], ["Ti", "4c", 0, 0.5, 0], ["Ge", "4e", 0, 0, 0.388]], "relaxed_in": "r²SCAN", "starting_structure": "a calculated one from the Alexandria database"}, "values": {"filled_shells": {"La 5d": {"electrons_per_atom": 2.2, "centre_eV": -1.65, "lower_mark_eV": -5.9, "upper_mark_eV": -0.3}, "La 4f": {"electrons_per_atom": 0.1, "centre_eV": -1.25, "lower_mark_eV": -3.8, "upper_mark_eV": -0.3}, "Ti 3d": {"electrons_per_atom": 2.8, "centre_eV": -1.34, "lower_mark_eV": -3.5, "upper_mark_eV": -0.4}, "Ge 4s": {"electrons_per_atom": 1.4, "centre_eV": -8.22, "lower_mark_eV": -8.9, "upper_mark_eV": -6.6}, "Ge 4p": {"electrons_per_atom": 3.2, "centre_eV": -2.06, "lower_mark_eV": -3.5, "upper_mark_eV": -0.9}}, "states_at_the_fermi_level_per_eV_per_atom": 0.48, "mean_states_per_eV_per_atom_in_ranges_from_the_fermi_level": {"−1.5 to 0 eV": 0.88, "−0.3 to 0 eV": 0.64, "0 to 0.3 eV": 0.45, "0 to 1.5 eV": 0.94}, "shares_at_the_fermi_level_percent": {"Ti 3d": 40, "La 5d": 39, "Ge 4p": 9, "La 4f": 3, "the rest": 9}, "states_at_the_fermi_level_per_eV_per_atom_of_its_element": {"La 5d": 0.56, "La 4f": 0.046, "Ti 3d": 0.57, "Ge 4s": 0.003, "Ge 4p": 0.12}}, "ground_state": {"method": "r²SCAN", "program": "our DFT code", "energy_above_hull_meV_per_atom": 10, "magnetic_order": "ferromagnetic"}, "notes_on_the_results": {"notes": ["Within 1.5 eV of the Fermi level the density of states, per eV and atom and averaged over about 0.1 eV, is highest (1.46) at +1.10 eV. Within 1.5 eV of the Fermi level it is lowest (0.43) at +0.10 eV."]}, "run_times": {"this_property": ["Our DFT code, r²SCAN single point with density of states (6 atoms, 9×9×9 k-mesh, 16×16×16 k-mesh for the density of states, spin-polarised): 30 s on 16 vCPUs (AMD EPYC)."]}}